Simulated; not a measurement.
{"formula": "Sr3MgTa2O9", "space_group": "P-3m1", "property": "Seebeck coefficient against doping and temperature", "of": {"carriers": "electrons"}, "method": {"name": "Boltzmann equation at a constant relaxation time, on r²SCAN's bands with spin–orbit coupling", "program": "The DFT code and BoltzTraP2 26.3.1", "known_error": "In our only tests with gaps over 1 eV in r²SCAN, on three oxides and TiCoSb, whose gaps reach 2.2 eV, it fell short of all 14 measured coefficients, typically by a third."}, "notes": ["BoltzTraP2 interpolated the bands from 130 k-points that symmetry leaves distinct, and misses further points near the edges by about 2 meV.", "Each mass is that of one parabolic band with as many electrons and the same conductivity or Seebeck coefficient.", "The values without an axis are for grains of all orientations side by side.", "While one sign of carrier conducts, the coefficient depends on how the relaxation time changes with energy, and not on its length. The second set of values has scattering in proportion to the density of states, which in doped crystals missed measurements by more, nearly always falling short, and sometimes had the wrong sign.", "Doping only moves the Fermi level in the static crystal's bands, which is crude at 10²¹ per cm³. Phonon drag and polarons are left out, and whether the crystal can be so doped or so heated isn't calculated.", "The remaining notes are on the crystal's structure and ground state.", "A real form can lie above another if it is made at high pressure or temperature. DFT can also misrank two forms, as r²SCAN puts rutile above anatase, and hcp Co above bcc.", "In a wide-gap oxide of Ti, V, Nb, Ta, Mo or W, the gap in r²SCAN is typically 0 to 15% below the measured edge of absorption, by our tests."], "values": {"net_doping_per_cm3": [1e+18, 1e+19, 1e+20, 1e+21], "seebeck_coefficient_microvolt_per_K": {"300 K": [-455, -262, -112, -58], "600 K": [-586, -390, -217, -108], "900 K": [-677, -480, -293, -146]}, "seebeck_coefficient_with_scattering_by_density_of_states_microvolt_per_K": {"300 K": [-390, -199, -49, -18], "600 K": [-488, -292, -115, -33], "900 K": [-558, -362, -176, -56]}, "seebeck_coefficient_by_axis_microvolt_per_K": {"a": {"300 K": [-454, -262, -111, -59], "600 K": [-585, -389, -216, -111], "900 K": [-679, -482, -295, -152]}, "c": {"300 K": [-457, -264, -115, -56], "600 K": [-589, -394, -219, -101], "900 K": [-674, -476, -288, -132]}}, "conductivity_over_relaxation_time_1e18_per_ohm_m_s": {"300 K": [0.036, 0.35, 3.1, 25], "600 K": [0.031, 0.3, 2.9, 24], "900 K": [0.027, 0.27, 2.6, 23]}, "conductivity_over_relaxation_time_by_axis_1e18_per_ohm_m_s": {"a": {"300 K": [0.04, 0.39, 3.4, 27], "600 K": [0.034, 0.33, 3.1, 26], "900 K": [0.03, 0.3, 2.9, 25]}, "c": {"300 K": [0.028, 0.28, 2.5, 21], "600 K": [0.025, 0.24, 2.3, 20], "900 K": [0.022, 0.22, 2.1, 18]}}, "fermi_level_above_the_conduction_band_bottom_eV": {"300 K": [-0.07, -0.01, 0.09, 0.29], "600 K": [-0.21, -0.09, 0.05, 0.27], "900 K": [-0.38, -0.2, -0.01, 0.24]}, "conductivity_mass_in_electron_masses": {"300 K": [0.79, 0.8, 0.91, 1.1], "600 K": [0.92, 0.93, 0.99, 1.2], "900 K": [1.0, 1.0, 1.1, 1.2]}, "seebeck_mass_in_electron_masses": {"300 K": [0.74, 0.75, 0.89, 2.0], "600 K": [1.0, 1.0, 1.2, 2.0], "900 K": [1.4, 1.4, 1.5, 2.0]}, "highest_power_factor_over_relaxation_time_1e10_W_per_m_K2_s": {"300 K": 8.4, "600 K": 28, "900 K": 49}, "doping_at_that_power_factor_per_cm3": {"300 K": 1e+21, "600 K": 1e+21, "900 K": 1e+21}, "seebeck_coefficient_at_that_power_factor_microvolt_per_K": {"300 K": -58, "600 K": -108, "900 K": -146}, "with_a_coefficient_of_at_least_100_microvolt_per_K": {"highest_power_factor_over_relaxation_time_1e10_W_per_m_K2_s": {"300 K": 4.1}, "doping_at_that_power_factor_per_cm3": {"300 K": 1e+20}, "seebeck_coefficient_at_that_power_factor_microvolt_per_K": {"300 K": -101}}, "gap_of_these_bands_eV": 3.79}, "structure": {"cell": {"a": 5.656, "c": 6.954}, "sites": [["Sr", "1a", 0, 0, 0], ["Sr", "2d", "1/3", "2/3", 0.3376], ["Mg", "1b", 0, 0, 0.5], ["Ta", "2d", "1/3", "2/3", 0.8209], ["O", "3e", 0.5, 0, 0], ["O", "6i", 0.1692, 0.8308, 0.672]], "relaxed_in": "r²SCAN", "starting_structure": "a calculated one from the Materials Project"}, "ground_state": {"method": "r²SCAN", "program": "dft", "energy_above_hull_meV_per_atom": 10, "magnetic_order": "none"}, "notes_on_the_results": {"notes": ["The bands have a gap of 3.79 eV, against a gap of 3.87 eV without spin–orbit coupling.", "Within 0.3 eV of their bottom, the conduction bands have minima at Γ (one valley) and at Γ (one valley, 0.15 eV higher).", "The highest power factor is sought among the dopings of 10¹⁷ to 10²¹ per cm³ that give the coefficient the carriers' own sign, and leave the Fermi level within 0.5 eV of the gap. At 300, 600 and 900 K it is still rising at one of those limits. At 300 K its coefficient is under 100 μV/K in size, so the carriers' own conduction of heat would leave a poor thermoelectric.", "The remaining notes are on the crystal's structure and ground state.", "The crystal lies 10 meV per atom above another structure of this formula, one from our own calculations in space group P-3c1."]}, "run_times": {"this_property": ["r²SCAN+SOC single point with band energies, 2 runs (15 atoms, 4×4×4 k-mesh): 14 s (bands at 31 k-points) and 45 s (bands at 139 k-points) on 16 vCPUs (AMD EPYC).", "BoltzTraP2, band interpolation and Boltzmann transport (15 atoms, 15 bands, 130 irreducible k-points): 5 s on 4 vCPUs (Intel Xeon).", "BoltzTraP2, band interpolation and search for valleys (15 atoms, 15 bands, 130 irreducible k-points): 2 s on 4 vCPUs (Intel Xeon).", "Together these used 16 vCPU-minutes."]}}